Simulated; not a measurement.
{"formula": "La6GeSb2", "space_group": "Amm2", "property": "magnetic ground state among collinear orders", "method": {"name": "r²SCAN+rVV10", "program": "dft", "known_error": "On metals with no moment on V to Ni or in an f shell in our tests, it told rightly whether a magnet has a net moment or is an antiferromagnet in 4 of 7, gave moments to 7 of 18 that have no magnetic order, and made weak magnets' moments several times too large. Its competing phases and elements may have used any of our builds. Put on one zero, their energies agreed within 0.13 meV per atom in nine of ten, but about one magnetic run in fifty ended in another state."}, "notes": ["The moments are spins alone, and a site's is that within a sphere whose radius is about 0.4 of its atom's shortest bond.", "A label such as La1 counts that element's sites, in the structure's order.", "The values with spin–orbit coupling rest on a further run, with no atom moved and the spins started along c. All the others leave it out.", "r²SCAN+rVV10 can give a metal moments that are too large, or that the real one lacks, and can choose the wrong order."], "caution": "Some of these results are doubtful; see the notes after them.", "values": {"magnetic_order": "ferrimagnetic", "kind_of_order_is_decided_in_this_method": true, "net_moment_μB_per_formula_unit": 2.01, "magnetisation_T": 0.082, "site_moments_μB": {"La1": -0.19, "La2": 0.07, "La3": 0.29, "La4": 0.15}, "spin_polarisation_at_fermi_level_percent": -7, "with_spin_orbit": {"sizes_of_spin_moments_μB": {"La": {"from": 0.08, "to": 0.29}}, "net_spin_moment_μB_per_formula_unit": 2.05}, "without_it_on_the_same_k_points": {"sizes_of_spin_moments_μB": {"La": {"from": 0.08, "to": 0.29}}, "net_spin_moment_μB_per_formula_unit": 2.05}, "list_of_orders": [{"order": "the ground state's order (spins opposed in none of the La3–La4 pairs at 3.79 Å, all of the La1–La4 pairs at 3.88 Å, none of the La1–La1 pairs at 4.42 Å and none of the La3–La3 pairs at 4.42 Å)", "energy_meV_per_magnetic_atom": 0}, {"order": "spins opposed in all of the La3–La4 pairs at 3.79 Å, all of the La1–La4 pairs at 3.88 Å, none of the La1–La1 pairs at 4.42 Å and none of the La3–La3 pairs at 4.42 Å", "energy_meV_per_magnetic_atom": 9.2}, {"order": "spins opposed in all of the La3–La4 pairs at 3.79 Å, none of the La1–La4 pairs at 3.88 Å, none of the La1–La1 pairs at 4.42 Å and none of the La3–La3 pairs at 4.42 Å", "energy_meV_per_magnetic_atom": 17.8}]}, "structure": {"cell": {"a": 4.417, "b": 15.171, "c": 8.592}, "sites": [["La", "2a", 0, 0, 0], ["La", "2b", 0.5, 0, 0.2986], ["La", "4d", 0, 0.2025, 0.3613], ["La", "4e", 0.5, 0.118, 0.6933], ["Ge", "2a", 0, 0, 0.5488], ["Sb", "4e", 0.5, 0.1735, 0.0669]], "relaxed_in": "r²SCAN+rVV10", "starting_structure": "a calculated one from the Alexandria database"}, "ground_state": {"method": "r²SCAN+rVV10", "program": "dft", "energy_above_hull_meV_per_atom": 14}, "notes_on_the_results": {"notes": ["By their coarse meshes of k-points, the list's energies can be several meV off.", "The polarisation is averaged over about 0.1 eV, and is negative since it favours the minority spin.", "Spins are parallel out to 3.83 Å, and opposed in all of the La1–La4 pairs at 3.88 Å and in all of the La1–La3 pairs at 4.37 Å.", "This is the lowest state found from ten collinear starts. The list's distances and energies, per magnetic atom, are from rougher runs with fewer k-points, on the structure relaxed from parallel spins. Some spins of a parallel start turned over by themselves, so there is no relaxed parallel state to compare with. The list leaves out further states, from +50 up. The atoms that count as magnetic here are 5/6 of the La."]}}